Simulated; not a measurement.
{"material": "amorphous GeO₂", "defect": "Zr in place of Ge", "method": "These results are calculated by density functional theory, in the hybrid HSE06 unless a key names another functional. The film is modelled by 6 periodic cells, with no surface, which were chosen from 11 for a low energy and a wide gap. First the learned potential PET-MAD-S 1.6 quenched them from the melt at about 60 K/ps, with springs to keep hot anions from pairing. r²SCAN then aged each by keeping whichever of over 100 local disturbances lowered it, and r²SCAN+rVV10 relaxed it to zero stress. Plain r²SCAN then relaxed its atoms once more. Each site is a random Ge atom of a cell. The film only relaxes about the defect, and isn't melted or annealed with it, so an impurity that was there during growth may be bonded otherwise. Our plane-wave PAW DFT code relaxed each charge at fixed volume and spin, first in r²SCAN (500 eV) from distorted starts and from the neighbouring charges' structures, and then in HSE06 (450 eV) from the best of those, at the k-point (¼, ¼, ¼), with Γ too for the band edges. Spin–orbit coupling and zero-point motion are left out. Charged cells have Kumagai and Oba's correction, and vertical levels that of Gake et al., both in our own code, with the film's dielectric constants from perturbation theory in r²SCAN, at Γ in one to three of its cells.", "known_error": "In our tests, mostly on vacancies, H and main-group guests in oxides and nitrides, a site's thermodynamic level in HSE06 moved by 0.05 eV in VASP at the same structures (root mean square), by 0.2 in a cell four times as large, and by 0.2 with 60% more starts, which moved a mean of six sites by 0.1. Most hardly moved, and a few by 1 eV or more. Those starts moved HSE06's vertical levels by 0.4 eV, and formation energies in both HSE06 and r²SCAN by 0.2, apart from two sites in Si₃N₄. Where we compared them, HSE06's gaps of such cells lay from about 1.5 eV under measured ones (SiO₂ and AlN) to about 1 over (Nb₂O₅), so whether a level near an edge is in a real film's gap isn't settled.", "check_against_measurements": "In HSE06, eleven vertical levels in amorphous oxides were 0.9 eV from measured absorption, photoemission and detrapping energies (root mean square), which misses our bar of 0.6, though an absorption also has the attraction that these leave out. The error in a change was 1.2 eV, against 2.1 for predicting none. HSE06's thermodynamic levels in two silicate glasses failed against redox potentials in melts: under 80% of pairs were in order, and changes were worse than predicting none. A melt compensates each charge and these cells don't, and the errors follow the defect's charge, by about 1 eV for each unit.", "definitions": "A level is the Fermi level at which two relaxed charges are equal in energy, whatever barrier lies between them. A vertical level keeps the atoms of its first charge, and has no attraction between electron and hole. Each method's edges are its own highest filled and lowest empty levels of the same cell with nothing added. They can be tail states, and they and the film's own traps can lie on the miscoordinated atoms that a fast quench leaves. U is the level at which a charge gains an electron less that at which it loses one. It is given only at sites where every carrier is on or beside the defect, and the spin on the Zr changes in both steps with no bond between anions made or broken, so its mean needn't be the difference of the mean levels. A carrier counts as spread if under about half of it lies in a sphere of 15 atoms' volume. So small a cell can't hold a shallow, hydrogen-like state. A state with no unpaired electron is spin-restricted. Each method has its own state of each charge, which is the lowest that it found, except that one with a spread carrier has to be 0.7 eV lower to count, and one with a carrier trapped elsewhere 0.5 eV. Charges that weren't tried can be lower, as the film itself can trap further carriers. A bond is any contact within 0.45 Å of the covalent radii's sum that no third atom bridges at over 80°. Formation energies have the Fermi level at the method's own valence edge, and exchange atoms with ω-Zr and Ge. They leave out what the glass itself gained, where undoing the defect shows a gain. If the Zr held all the change, its formal valence would be the charge plus 4. An atom's spin or share is that in its Voronoi cell.", "charges_tried": ["+1", "0", "−1"], "site": "2 of 6", "place_angstrom": [1.48, 1.6, 10.77], "bonds_of_the_Ge_that_was_there_in_r2scan": "O at 1.74, O at 1.75, O at 1.75, O at 1.76 Å", "the_host_cells_atoms_by_number_of_bonds_in_r2scan": {"Ge": {"4": 36}, "O": {"2": 72}}, "structure_before_relaxing_made_from_the_r2scan_host": {"lattice_angstrom": [[11.994, -0.055, -0.457], [-0.064, 13.009, -0.021], [-0.457, 0.013, 11.754]], "positions_angstrom": {"Ge1": [7.3, 2.34, 7.74], "Ge2": [1.09, 11.44, 0.11], "Ge3": [5.47, 3.15, 1.85], "Ge4": [3.83, 7.28, 7.82], "Ge5": [9.53, 8.63, 2.75], "Ge6": [8.11, 8.25, 7.25], "Ge7": [3.83, 7.45, 4.79], "Ge8": [6.72, 4.62, 4.1], "Ge9": [0.98, 6.2, 7.11], "Ge10": [3.81, 0.71, 3.23], "Ge11": [1.47, 12.85, 5.11], "Ge12": [7.43, 9.04, 10.18], "Ge13": [3.12, 9.73, 11.31], "Ge14": [3.67, 4.79, 3.41], "Ge15": [11.74, 3.31, 0.39], "Ge16": [9.01, 2.86, 5.45], "Ge17": [10.55, 12.72, -0.31], "Ge18": [7.4, 6.18, 11.47], "Ge19": [8.37, 11.04, 0.94], "Ge20": [4.8, 7.33, 10.65], "Ge21": [1.98, 1.33, 7.74], "Ge22": [4.63, 1.23, 11.28], "Ge23": [10.37, 5.74, 1.64], "Ge24": [10.98, 8.35, 5.73], "Ge25": [3.99, 10.48, 8.29], "Ge26": [5.05, 0.28, 8.36], "Ge27": [9.55, 2.2, 9.81], "Ge28": [11.16, 3.31, 3.51], "Ge29": [7.72, 5.34, 8.5], "Ge30": [1.89, 3.65, 5.6], "Ge31": [5.19, 11.58, 1.57], "Ge32": [1.78, 9.92, 6.02], "Ge33": [0.87, 13.34, 2.28], "Ge34": [10.55, 4.41, 7.74], "Ge35": [6.94, 7.78, 4.35], "O36": [7.86, 2.24, 9.4], "O37": [2.5, 1.13, 2.12], "O38": [5.7, 6.48, 11.89], "O39": [-1.41, 2.97, 9.07], "O40": [10.24, 8.97, 4.3], "O41": [6.8, 4.12, 2.42], "O42": [7.4, 3.29, 4.96], "O43": [4.49, 12.12, 3.08], "O44": [7.03, 4.07, 7.52], "O45": [4.67, 12.85, 0.51], "O46": [6.0, 2.44, 0.37], "O47": [1.86, 9.96, -0.32], "O48": [9.89, 4.22, 6.12], "O49": [8.22, 7.65, 10.91], "O50": [9.85, 2.27, 4.05], "O51": [0.22, 9.52, 6.7], "O52": [3.33, 0.41, 8.34], "O53": [7.82, 8.27, 2.91], "O54": [1.02, 1.81, 9.09], "O55": [7.39, 8.74, 5.74], "O56": [11.37, 11.22, -0.68], "O57": [2.59, 8.61, 5.21], "O58": [0.21, 3.27, 5.37], "O59": [2.58, 3.56, 4.01], "O60": [3.15, 2.06, 10.89], "O61": [9.46, 5.46, 8.6], "O62": [4.46, 10.11, 1.01], "O63": [5.26, 8.08, 3.99], "O64": [5.27, 11.62, 7.91], "O65": [11.98, 2.78, 2.06], "O66": [4.09, 4.27, 1.8], "O67": [0.99, 0.32, 6.7], "O68": [3.06, 6.42, 3.59], "O69": [5.6, 0.65, 9.97], "O70": [11.61, 5.08, 0.57], "O71": [0.65, 2.89, 11.63], "O72": [2.58, 10.77, 7.31], "O73": [4.51, 8.89, 7.85], "O74": [4.41, 6.71, 6.28], "O75": [2.59, 2.71, 6.87], "O76": [0.31, 13.44, 3.92], "O77": [5.04, 4.74, 4.51], "O78": [6.9, 11.31, 1.81], "O79": [9.74, 2.93, 11.39], "O80": [2.06, 7.32, 7.94], "O81": [3.62, 10.73, 9.97], "O82": [7.93, 9.41, 8.55], "O83": [9.83, 8.08, 7.01], "O84": [5.72, 8.79, 10.31], "O85": [9.55, 10.11, 1.82], "O86": [4.5, 6.4, 9.18], "O87": [2.08, 5.3, 6.12], "O88": [3.26, 7.99, 11.12], "O89": [7.21, 6.86, 7.81], "O90": [7.19, 5.08, 10.13], "O91": [11.65, 13.74, 0.64], "O92": [10.46, 4.89, 3.18], "O93": [1.53, 11.14, 4.8], "O94": [1.25, 11.67, 1.85], "O95": [-2.0, 0.58, 10.39], "O96": [11.81, 6.82, 5.54], "O97": [8.61, 1.74, 6.73], "O98": [5.07, 1.9, 3.04], "O99": [8.75, 5.49, 1.02], "O100": [12.15, 5.08, 7.77], "O101": [1.73, 12.87, -0.7], "O102": [9.11, 12.6, 0.67], "O103": [3.1, 0.61, 4.83], "O104": [7.48, 6.12, 4.56], "O105": [7.74, 10.5, 11.05], "O106": [5.89, 1.41, 7.34], "O107": [10.54, 7.45, 1.95], "Zr108": [1.48, 1.6, 10.77]}}, "gap_in_hse06_ev": 5.3, "gap_in_r2scan_ev": 4.03, "levels": [{"charges": "+1/0", "above_valence_edge_in_hse06_ev": 0.58, "below_conduction_edge_in_hse06_ev": 4.72, "above_valence_edge_in_r2scan_ev": -0.19, "notes_on_hse06": ["Here the spin changes on the atoms beside the Zr, and hardly on the Zr itself."]}, {"charges": "0/−1", "above_valence_edge_in_hse06_ev": 5.98, "below_conduction_edge_in_hse06_ev": -0.68, "above_valence_edge_in_r2scan_ev": 4.89, "notes_on_hse06": ["Here it lies above the conduction edge, so charge −1 is at best metastable.", "Here a carrier lies mainly on the film's atoms beyond the defect's first neighbours at charge −1, in a trap that the film has anyway or that the defect made."]}], "vertical_levels": [{"from_charge": "+1", "to_charge": "0", "above_valence_edge_in_hse06_ev": 2.2, "below_conduction_edge_in_hse06_ev": 3.1}], "states_in_hse06": [{"charge": "+1", "unpaired_electrons": 1, "carriers": "on or beside the defect", "lowest_of_the_charges_tried_at_fermi_levels": "below 0.58 eV", "formation_energy_in_r2scan_ev": -5.45, "correction_included_in_hse06_ev": 0.42, "bonds_of_the_added_Zr": "O at 1.90, O at 1.94, O at 1.94, O at 2.28, O at 2.45, O at 2.47 Å", "atoms_with_most_spin": [{"atom": "O101", "spin": 0.88, "from_the_added_atom_angstrom": 2.3, "bonds": "Ge at 1.85, Zr at 2.28 Å"}], "other_minima": [{"uncorrected_energy_over_this_in_hse06_ev": 0.12, "unpaired_electrons": 1}], "unpaired_electrons_tried_in_either_method": [1], "starts": {"HSE06": 3, "r²SCAN": 11}, "largest_force_ev_per_angstrom": 0.03, "relaxed_positions_of_atoms_that_moved_over_0.15_angstrom": {"Ge1": [7.42, 2.14, 7.67], "Ge2": [0.97, 10.88, 0.39], "Ge5": [9.55, 8.76, 2.89], "Ge10": [3.72, 0.75, 2.99], "Ge13": [3.05, 9.46, 11.45], "Ge15": [11.65, 3.55, 0.29], "Ge17": [10.64, 12.56, -0.53], "Ge22": [4.94, 1.35, 11.25], "Ge23": [10.35, 5.88, 1.72], "Ge24": [10.98, 8.45, 5.87], "Ge25": [3.86, 10.42, 8.44], "Ge27": [9.73, 2.09, 9.64], "Ge29": [7.77, 5.16, 8.53], "Ge31": [5.37, 11.61, 1.32], "Ge33": [0.7, 13.18, 2.25], "Ge34": [10.64, 4.31, 7.66], "O36": [8.05, 1.95, 9.29], "O37": [2.32, 0.92, 1.85], "O38": [5.73, 6.32, 11.89], "O39": [-1.18, 2.81, 8.91], "O40": [10.25, 9.1, 4.44], "O43": [4.41, 12.23, 2.64], "O44": [7.03, 3.86, 7.62], "O45": [5.56, 12.7, -0.02], "O46": [6.23, 2.59, 0.36], "O47": [1.82, 9.42, 0.21], "O50": [9.76, 2.36, 3.89], "O52": [3.48, 0.43, 7.57], "O53": [7.85, 8.41, 3.02], "O54": [1.44, 1.33, 9.29], "O56": [11.4, 10.99, -0.79], "O58": [0.2, 3.17, 5.19], "O60": [3.29, 1.83, 11.5], "O61": [9.51, 5.18, 8.65], "O62": [4.56, 10.14, 0.88], "O64": [5.16, 11.59, 8.51], "O65": [11.75, 2.76, 1.86], "O67": [0.93, 0.44, 6.61], "O69": [5.31, 1.38, 9.57], "O70": [11.5, 5.28, 0.54], "O71": [0.62, 3.18, 11.64], "O72": [2.69, 10.83, 7.23], "O75": [2.35, 2.88, 6.96], "O76": [0.18, 13.44, 3.86], "O79": [9.81, 2.91, 11.18], "O81": [3.01, 10.4, 9.97], "O82": [7.81, 9.32, 8.62], "O83": [9.84, 8.17, 7.14], "O84": [5.66, 8.73, 10.44], "O85": [9.65, 10.2, 1.92], "O87": [1.96, 5.37, 5.96], "O88": [3.29, 7.75, 11.3], "O89": [7.32, 6.68, 7.81], "O90": [7.28, 4.96, 10.18], "O91": [11.92, 13.57, 0.27], "O92": [10.58, 4.98, 3.19], "O94": [0.91, 11.45, 2.03], "O95": [-1.73, 0.47, 10.22], "O97": [8.77, 1.73, 6.62], "O98": [4.94, 1.95, 2.82], "O101": [2.06, 12.21, -0.27], "O102": [9.29, 12.55, 0.54], "O103": [2.96, 0.65, 4.55], "O106": [6.23, 0.98, 7.16], "O107": [10.52, 7.57, 2.05], "Zr108": [1.45, 1.47, 11.23]}}, {"charge": "0", "unpaired_electrons": 0, "lowest_of_the_charges_tried_at_fermi_levels": "above 0.58 eV", "formation_energy_in_r2scan_ev": -5.64, "bonds_of_the_added_Zr": "O at 1.93, O at 1.96, O at 1.99, O at 2.00, O at 2.56, O at 2.63 Å", "unpaired_electrons_tried_in_either_method": [0], "starts": {"HSE06": 1, "r²SCAN": 9}, "largest_force_ev_per_angstrom": 0.016, "relaxed_positions_of_atoms_that_moved_over_0.15_angstrom": {"Ge1": [7.42, 2.15, 7.71], "Ge2": [0.97, 11.04, 0.28], "Ge5": [9.56, 8.76, 2.9], "Ge10": [3.68, 0.76, 3.0], "Ge13": [2.99, 9.49, 11.42], "Ge15": [11.64, 3.52, 0.32], "Ge17": [10.58, 12.57, -0.42], "Ge22": [4.92, 1.29, 11.27], "Ge23": [10.34, 5.88, 1.73], "Ge24": [10.99, 8.45, 5.88], "Ge25": [3.93, 10.39, 8.4], "Ge27": [9.7, 2.11, 9.73], "Ge29": [7.8, 5.19, 8.55], "Ge31": [5.33, 11.58, 1.35], "Ge33": [0.7, 13.12, 2.28], "O36": [8.02, 1.96, 9.33], "O37": [2.28, 0.96, 1.93], "O38": [5.71, 6.33, 11.89], "O39": [-1.25, 2.83, 8.96], "O40": [10.25, 9.08, 4.45], "O43": [4.4, 12.24, 2.65], "O44": [7.08, 3.88, 7.64], "O45": [5.63, 12.65, 0.01], "O46": [6.23, 2.55, 0.36], "O47": [1.76, 9.52, 0.09], "O50": [9.75, 2.38, 3.94], "O52": [3.47, 0.39, 7.63], "O53": [7.86, 8.35, 3.04], "O54": [1.46, 1.57, 9.23], "O56": [11.27, 10.99, -0.67], "O59": [2.51, 3.65, 3.89], "O60": [3.29, 1.73, 11.54], "O61": [9.54, 5.26, 8.65], "O64": [5.23, 11.57, 8.43], "O65": [11.73, 2.8, 1.93], "O67": [0.95, 0.46, 6.63], "O69": [5.33, 1.33, 9.6], "O70": [11.5, 5.26, 0.57], "O71": [0.56, 3.08, 11.66], "O72": [2.75, 10.8, 7.2], "O75": [2.48, 2.86, 6.83], "O78": [6.94, 11.18, 1.92], "O79": [9.75, 2.98, 11.24], "O81": [3.13, 10.38, 9.93], "O82": [7.81, 9.34, 8.63], "O83": [9.85, 8.21, 7.17], "O85": [9.6, 10.22, 1.97], "O87": [1.96, 5.38, 5.94], "O88": [3.26, 7.77, 11.31], "O89": [7.32, 6.71, 7.83], "O90": [7.29, 4.97, 10.19], "O91": [11.77, 13.61, 0.44], "O92": [10.53, 5.02, 3.23], "O94": [0.93, 11.41, 2.01], "O95": [-1.77, 0.5, 10.32], "O96": [11.75, 6.9, 5.66], "O97": [8.75, 1.72, 6.65], "O98": [4.91, 1.96, 2.85], "O101": [1.78, 12.35, -0.51], "O103": [3.0, 0.64, 4.6], "O105": [7.73, 10.4, 11.16], "O106": [6.21, 1.04, 7.16], "O107": [10.52, 7.58, 2.05], "Zr108": [1.43, 1.35, 11.18]}}, {"charge": "−1", "unpaired_electrons": 1, "carriers": "some trapped elsewhere in the film", "formation_energy_in_r2scan_ev": -0.75, "correction_included_in_hse06_ev": 0.21, "bonds_of_the_added_Zr": "O at 1.97, O at 1.99, O at 2.02, O at 2.07, O at 2.18, O at 2.47 Å", "atoms_with_most_spin": [{"atom": "Ge17", "spin": 0.51, "from_the_added_atom_angstrom": 3.5, "bonds": "O at 1.79, O at 1.83, O at 1.85, O at 2.11 Å"}, {"atom": "O102", "spin": 0.15, "from_the_added_atom_angstrom": 5.1, "bonds": "Ge at 1.73, Ge at 1.83 Å"}, {"atom": "O91", "spin": 0.13, "from_the_added_atom_angstrom": 2.2, "bonds": "Ge at 1.71, Ge at 2.11, Zr at 2.18 Å"}], "other_minima": [{"uncorrected_energy_over_this_in_hse06_ev": -0.05, "unpaired_electrons": 1, "carriers": "some spread over the cell"}], "unpaired_electrons_tried_in_either_method": [1], "starts": {"HSE06": 3, "r²SCAN": 9}, "largest_force_ev_per_angstrom": 0.012, "relaxed_positions_of_atoms_that_moved_over_0.15_angstrom": {"Ge1": [7.48, 2.07, 7.76], "Ge3": [5.59, 3.0, 2.04], "Ge5": [9.5, 8.97, 2.86], "Ge10": [4.4, 0.54, 3.46], "Ge11": [1.76, 12.72, 4.99], "Ge13": [2.89, 9.57, 11.38], "Ge15": [11.53, 3.8, 0.22], "Ge17": [10.76, 13.1, 0.26], "Ge19": [8.52, 11.13, 0.77], "Ge21": [1.99, 1.34, 7.5], "Ge22": [4.46, 1.18, 11.34], "Ge23": [10.27, 6.09, 1.71], "Ge28": [11.02, 3.57, 3.37], "Ge29": [7.8, 5.22, 8.61], "Ge30": [1.79, 3.7, 5.41], "Ge31": [5.25, 11.41, 1.35], "Ge33": [1.65, 13.38, 2.13], "O36": [8.09, 1.63, 9.33], "O37": [3.29, 1.11, 2.22], "O39": [-1.51, 2.91, 8.97], "O40": [10.24, 9.11, 4.43], "O42": [7.38, 3.56, 5.16], "O43": [5.05, 12.04, 2.97], "O44": [7.23, 3.81, 7.78], "O45": [4.78, 12.55, 0.15], "O46": [5.95, 2.16, 0.59], "O47": [1.63, 9.75, -0.2], "O49": [8.16, 7.48, 10.75], "O50": [9.69, 2.58, 3.9], "O52": [3.35, 0.47, 8.12], "O53": [7.81, 8.58, 3.0], "O54": [1.01, 1.91, 8.76], "O56": [11.37, 11.45, -0.08], "O58": [0.12, 3.35, 5.16], "O59": [2.49, 3.68, 3.83], "O60": [2.92, 1.86, 11.09], "O62": [4.28, 10.0, 1.03], "O64": [5.23, 11.6, 8.26], "O65": [11.62, 3.07, 1.83], "O66": [4.23, 4.12, 1.82], "O67": [1.1, 0.23, 6.49], "O69": [5.42, 1.06, 9.89], "O70": [11.41, 5.53, 0.52], "O71": [0.3, 3.4, 11.35], "O72": [2.71, 10.79, 7.16], "O75": [2.59, 2.62, 6.48], "O76": [0.91, 13.52, 3.7], "O78": [6.9, 10.92, 1.32], "O79": [9.53, 3.29, 11.26], "O81": [3.29, 10.5, 9.96], "O82": [7.79, 9.29, 8.53], "O84": [5.72, 8.85, 10.46], "O85": [9.56, 10.49, 2.04], "O88": [3.2, 7.86, 11.16], "O89": [7.28, 6.64, 7.74], "O90": [7.21, 4.95, 10.22], "O91": [12.65, 14.03, 0.48], "O92": [10.51, 5.25, 3.22], "O94": [1.88, 11.73, 1.65], "O95": [-1.38, 0.91, 10.82], "O97": [8.69, 1.69, 6.54], "O98": [5.5, 1.89, 3.43], "O99": [8.65, 5.7, 1.18], "O101": [1.57, 12.54, -1.1], "O102": [8.97, 12.76, 0.42], "O103": [3.53, 0.19, 4.93], "O104": [7.46, 6.26, 4.37], "O105": [8.2, 10.28, 11.02], "O106": [6.09, 1.16, 7.28], "O107": [10.42, 7.8, 1.95], "Zr108": [1.0, 1.56, 10.72]}}]}